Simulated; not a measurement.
{"formula": "Ni4Pd2Pt", "space_group": "Cmmm", "property": "optical response and colour of a metal", "method": {"name": "r²SCAN", "program": "dft", "known_error": "In our tests on 21 metals, its reflectance near 633 nm missed the measured one by 4 percentage points in the median, but by 19 to 28 in copper, TiN and AuAl₂, and in an earlier test by 38 in VN."}, "notes": ["The spectrum is that of independent particles, without local fields or spin–orbit coupling. The free electrons' damping isn't calculated, but taken as 0.1 eV. The transitions between bands are smeared by 0.1 eV, and their lifetimes, which would smooth peaks and dips, are left out.", "A reflectance is a flat surface's at normal incidence, and the colour is that of its mirror reflection in daylight. They and ε are means over polarisations. The film is free-standing and has that mean ε, and the sunlight is AM1.5G. The sphere is far smaller than the wavelength, and a value for a range is a mean over photon energy.", "These are the figures of the magnetic order that is given, and can change much with that order. The plasma energy and colour can be far off if the moments are false.", "The lowest plasmon is taken as the first energy at which ε₁ rises through zero with an ε₂ under 2, or under 5 if that zero is sharp.", "The remaining notes are on the crystal's structure and ground state.", "r²SCAN can give a metal moments that are too large, or that the real one lacks, and can choose the wrong order."], "caution": "The crystal's structure or ground state is in some doubt; see the notes after the results.", "values": {"unscreened_plasma_energy_of_free_electrons_eV": 5.95, "least_unscreened_plasma_energy_over_polarisations_eV": 4.81, "polarisation_of_plasmon_and_onset": "along a", "lowest_plasmon_eV": null, "interband_onset_eV": null, "reflectance_percent": {"450 nm": 62, "550 nm": 68, "633 nm": 72, "650 nm": 73}, "permittivity_at_633_nm": {"ε1": -16, "ε2": 18}, "interband_ε2": {"0.5 eV": 122, "0.75 eV": 66, "1 eV": 43, "1.25 eV": 34, "1.5 eV": 30, "2 eV": 17, "3 eV": 11, "5 eV": 5.6}, "plasmonic_quality_−ε1/ε2_at_633_nm": 0.86, "colour_CIELAB": {"L*": 86, "a*": 1, "b*": 5, "C*": 5}, "sunlight_absorbed_by_an_opaque_piece_percent": 26, "daylight_through_a_10_nm_film_percent": 24, "width_of_hyperbolic_range_eV": 0.0, "absorption_of_a_small_sphere_in_water_um2_per_um3": {"400 to 700 nm": 16, "700 to 1350 nm": 2.9}, "mean_interband_ε2_from_800_to_2500_nm": 53}, "structure": {"cell": {"a": 2.669, "b": 25.282, "c": 2.661}, "sites": [["Ni", "4i", 0, 0.0725, 0], ["Ni", "4j", 0, 0.3675, 0.5], ["Pd", "4i", 0, 0.2031, 0], ["Pt", "2c", 0.5, 0, 0.5]], "relaxed_in": "r²SCAN", "starting_structure": "a calculated one from the Alexandria database"}, "ground_state": {"method": "r²SCAN", "program": "dft", "energy_above_hull_meV_per_atom": 81, "magnetic_order": "ferromagnetic", "kind_of_order_is_decided_in_this_method": false}, "notes_on_the_results": {"notes": ["The free electrons' plasma energy is 5.95 eV (6.5 along a, 4.8 along b and 6.4 along c). The plasmon is given for light polarised along a, where the crystal conducts best. That polarisation's ε₁ first rises through zero at 8.78 eV, but with an ε₂ of 2.5 that is too damped to count as a plasmon. With such a loss a zero counts only if its width is under a fifth of its energy, and this one's width is more than that energy. That polarisation has no plasmon up to 24 eV.", "For light polarised along a, the ε₂ of the transitions between bands is already over 1 at 0.3 eV, the lowest energy that is looked at, so no onset is given.", "The absorption of a small sphere of it in water has no strong, clear peak between 0.5 and 5 eV, but rises to 87 μm² per μm³ by 5 eV. The sphere's plasmon needs ε₁ near −3.5 and a small ε₂.", "The remaining notes are on the crystal's structure and ground state.", "The magnetic order is undecided, since the lowest states are too close to rank with confidence."]}, "run_times": {"this_property": ["r²SCAN single point with independent-particle optics (7 atoms, 936 k-points, 468-point k-mesh for the optics, 132 bands, k·p interpolation between the k-points, spin-polarised): 66 s on 16 vCPUs (Intel Xeon)."]}}